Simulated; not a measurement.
{"series": "Si–Si + H₂ → Si–H + H–Si, at the vacancy that O143 leaves in a stack of SiO₂ on relaxed Si₀.₇₅Ge₀.₂₅(001), and in stacks of the same bonding, by the channel's share of Ge", "what_changes": "the channel's share of Ge", "about": "These values are gathered from the members' own records, and the series may have further members that aren't given here. A pair of members is compared in the methods that have both. The methods disagree on it if two put it in opposite orders, each by more than any stated margin, and it's otherwise too close to tell if one is within that margin. Signs are counted likewise. A percentage is null where the mean size is within the margin. Agreement between methods doesn't show that they're right.", "quantities": [{"quantity": "the barrier from the start, in eV", "methods_and_checks": [{"for": ["50%: a vacancy of O, with Si₀.₅Ge₀.₅"], "about": "Plane-wave PAW DFT, with waves that fade out about a cutoff of 510 eV and end at 561, the one k-point (¼, ¼, ¼) and 0.01 eV of Gaussian smearing. A learned potential proposed each route, and r²SCAN and HSE06 each relaxed its ends and its elastic band, unless a member's note says otherwise. The other hybrids are single points on HSE06's path, and the other functionals on r²SCAN's. Each member has its own lowest route, so the partner atoms can differ, as well as what the series changes. A route has a start and an end. Each is this route's own local minimum, with the reactants or the products side by side, and their lowest form can lie well under it. A site alone was relaxed once from the clean stack's structure, with no search for lower forms. Against 10 measured activation energies of H₂'s reaction with dangling bonds and of the H's loss, with zero-point terms, HSE06 was 0.35 eV off on average (16% of their size). That missed our marks, but beat predicting no change between like cases. The others' mean misses were: HISS 0.36 eV (17%), r²SCAN 0.39 eV (18%). At the Si and Ge of a channel, its barriers counted from H₂ in the gas were on average 0.33 eV too low (21%), and its energies to free an H atom 0.48 eV too high (18%). Some of the measured barriers count from H₂ dissolved in the oxide, which could move that first error by 0.1 eV (6%) either way. Those are all in Si, SiGe, SiC or SiO₂, and no other material's, passivant's or step's energy was checked."}, {"for": ["75%: a vacancy of O, with Si₀.₂₅Ge₀.₇₅"], "about": "Plane-wave PAW DFT, with waves that fade out about a cutoff of 510 eV and end at 561, the one k-point (¼, ¼, ¼) and 0.01 eV of Gaussian smearing. A learned potential proposed each route, and r²SCAN and HSE06 each relaxed its ends and its elastic band, unless a member's note says otherwise. The other hybrids are single points on HSE06's path, and the other functionals on r²SCAN's. Each member has its own lowest route, so the partner atoms can differ, as well as what the series changes. A route has a start and an end. Each is this route's own local minimum, with the reactants or the products side by side, and their lowest form can lie well under it. A site alone was relaxed once from the clean stack's structure, with no search for lower forms. Against 10 measured activation energies of H₂'s reaction with dangling bonds and of the H's loss, with zero-point terms, HSE06 was 0.35 eV off on average (16% of their size). That missed our marks, but beat predicting no change between like cases. The others' mean misses were: HISS 0.36 eV (17%), r²SCAN 0.39 eV (18%). At the Si and Ge of a channel, its barriers counted from H₂ in the gas were on average 0.33 eV too low (21%), and its energies to free an H atom 0.48 eV too high (18%). Some of the measured barriers count from H₂ dissolved in the oxide, which could move that first error by 0.1 eV (6%) either way. Those are all in Si, SiGe, SiC or SiO₂, and no other material's, passivant's or step's energy was checked. On SiO₂ on relaxed Si₀.₂₅Ge₀.₇₅(001): The alloy's order has two planes of pure Ge and two of half Ge in turn, which a trend with depth will follow."}], "members": [{"member": "50%: a vacancy of O, with Si₀.₅Ge₀.₅", "note": "In r²SCAN another route's start, with the reactants placed otherwise, lies 0.61 eV under this one's, so the barrier from there is that much higher.", "HSE06": 1.55, "HISS": 1.66, "r²SCAN": 1.45, "r²SCAN+rVV10": 1.45, "RPBE": 1.46}, {"member": "75%: a vacancy of O, with Si₀.₂₅Ge₀.₇₅", "note": "In r²SCAN another route's start, with the reactants placed otherwise, lies 0.61 eV under this one's, so the barrier from there is that much higher.", "HSE06": 1.6, "HISS": 1.71, "r²SCAN": 1.5, "r²SCAN+rVV10": 1.5, "RPBE": 1.53}], "agreement": {"margin": 0.05, "all methods": {"on_each_member's_sign": {"agree": 2, "disagree": 0}, "on_each_pair's_order": {"agree": 0, "disagree": 0, "too_close_to_tell": 1}}, "HISS against HSE06": {"on_each_member's_sign": {"agree": 2, "disagree": 0}, "on_each_pair's_order": {"agree": 0, "disagree": 0, "too_close_to_tell": 1}, "mean_difference": 0.11, "mean_absolute_difference_as_percent_of_the_mean_size": 7.0, "mean_absolute_difference_in_changes_between_members_as_percent_of_their_mean_size": 0.0}, "r²SCAN against HSE06": {"on_each_member's_sign": {"agree": 2, "disagree": 0}, "on_each_pair's_order": {"agree": 0, "disagree": 0, "too_close_to_tell": 1}, "mean_difference": -0.1, "mean_absolute_difference_as_percent_of_the_mean_size": 6.3, "mean_absolute_difference_in_changes_between_members_as_percent_of_their_mean_size": 0.0}, "r²SCAN+rVV10 against HSE06": {"on_each_member's_sign": {"agree": 2, "disagree": 0}, "on_each_pair's_order": {"agree": 0, "disagree": 0, "too_close_to_tell": 1}, "mean_difference": -0.1, "mean_absolute_difference_as_percent_of_the_mean_size": 6.3, "mean_absolute_difference_in_changes_between_members_as_percent_of_their_mean_size": 0.0}, "RPBE against HSE06": {"on_each_member's_sign": {"agree": 2, "disagree": 0}, "on_each_pair's_order": {"agree": 0, "disagree": 0, "too_close_to_tell": 1}, "mean_difference": -0.08, "mean_absolute_difference_as_percent_of_the_mean_size": 5.1, "mean_absolute_difference_in_changes_between_members_as_percent_of_their_mean_size": 40.0}}}, {"quantity": "the reverse barrier, in eV", "methods_and_checks": [{"for": ["50%: a vacancy of O, with Si₀.₅Ge₀.₅"], "about": "Plane-wave PAW DFT, with waves that fade out about a cutoff of 510 eV and end at 561, the one k-point (¼, ¼, ¼) and 0.01 eV of Gaussian smearing. A learned potential proposed each route, and r²SCAN and HSE06 each relaxed its ends and its elastic band, unless a member's note says otherwise. The other hybrids are single points on HSE06's path, and the other functionals on r²SCAN's. Each member has its own lowest route, so the partner atoms can differ, as well as what the series changes. A route has a start and an end. Each is this route's own local minimum, with the reactants or the products side by side, and their lowest form can lie well under it. A site alone was relaxed once from the clean stack's structure, with no search for lower forms. Against 10 measured activation energies of H₂'s reaction with dangling bonds and of the H's loss, with zero-point terms, HSE06 was 0.35 eV off on average (16% of their size). That missed our marks, but beat predicting no change between like cases. The others' mean misses were: HISS 0.36 eV (17%), r²SCAN 0.39 eV (18%). At the Si and Ge of a channel, its barriers counted from H₂ in the gas were on average 0.33 eV too low (21%), and its energies to free an H atom 0.48 eV too high (18%). Some of the measured barriers count from H₂ dissolved in the oxide, which could move that first error by 0.1 eV (6%) either way. Those are all in Si, SiGe, SiC or SiO₂, and no other material's, passivant's or step's energy was checked."}, {"for": ["75%: a vacancy of O, with Si₀.₂₅Ge₀.₇₅"], "about": "Plane-wave PAW DFT, with waves that fade out about a cutoff of 510 eV and end at 561, the one k-point (¼, ¼, ¼) and 0.01 eV of Gaussian smearing. A learned potential proposed each route, and r²SCAN and HSE06 each relaxed its ends and its elastic band, unless a member's note says otherwise. The other hybrids are single points on HSE06's path, and the other functionals on r²SCAN's. Each member has its own lowest route, so the partner atoms can differ, as well as what the series changes. A route has a start and an end. Each is this route's own local minimum, with the reactants or the products side by side, and their lowest form can lie well under it. A site alone was relaxed once from the clean stack's structure, with no search for lower forms. Against 10 measured activation energies of H₂'s reaction with dangling bonds and of the H's loss, with zero-point terms, HSE06 was 0.35 eV off on average (16% of their size). That missed our marks, but beat predicting no change between like cases. The others' mean misses were: HISS 0.36 eV (17%), r²SCAN 0.39 eV (18%). At the Si and Ge of a channel, its barriers counted from H₂ in the gas were on average 0.33 eV too low (21%), and its energies to free an H atom 0.48 eV too high (18%). Some of the measured barriers count from H₂ dissolved in the oxide, which could move that first error by 0.1 eV (6%) either way. Those are all in Si, SiGe, SiC or SiO₂, and no other material's, passivant's or step's energy was checked. On SiO₂ on relaxed Si₀.₂₅Ge₀.₇₅(001): The alloy's order has two planes of pure Ge and two of half Ge in turn, which a trend with depth will follow."}], "members": [{"member": "50%: a vacancy of O, with Si₀.₅Ge₀.₅", "note": "In r²SCAN another route's start, with the reactants placed otherwise, lies 0.61 eV under this one's, so the barrier from there is that much higher.", "HSE06": 1.79, "HISS": 2.01, "r²SCAN": 1.73, "r²SCAN+rVV10": 1.71, "RPBE": 1.61}, {"member": "75%: a vacancy of O, with Si₀.₂₅Ge₀.₇₅", "note": "In r²SCAN another route's start, with the reactants placed otherwise, lies 0.61 eV under this one's, so the barrier from there is that much higher.", "HSE06": 1.75, "HISS": 1.98, "r²SCAN": 1.68, "r²SCAN+rVV10": 1.66, "RPBE": 1.55}], "agreement": {"margin": 0.05, "all methods": {"on_each_member's_sign": {"agree": 2, "disagree": 0}, "on_each_pair's_order": {"agree": 0, "disagree": 0, "too_close_to_tell": 1}}, "HISS against HSE06": {"on_each_member's_sign": {"agree": 2, "disagree": 0}, "on_each_pair's_order": {"agree": 0, "disagree": 0, "too_close_to_tell": 1}, "mean_difference": 0.225, "mean_absolute_difference_as_percent_of_the_mean_size": 12.7, "mean_absolute_difference_in_changes_between_members_as_percent_of_their_mean_size": null}, "r²SCAN against HSE06": {"on_each_member's_sign": {"agree": 2, "disagree": 0}, "on_each_pair's_order": {"agree": 0, "disagree": 0, "too_close_to_tell": 1}, "mean_difference": -0.065, "mean_absolute_difference_as_percent_of_the_mean_size": 3.7, "mean_absolute_difference_in_changes_between_members_as_percent_of_their_mean_size": null}, "r²SCAN+rVV10 against HSE06": {"on_each_member's_sign": {"agree": 2, "disagree": 0}, "on_each_pair's_order": {"agree": 0, "disagree": 0, "too_close_to_tell": 1}, "mean_difference": -0.085, "mean_absolute_difference_as_percent_of_the_mean_size": 4.8, "mean_absolute_difference_in_changes_between_members_as_percent_of_their_mean_size": null}, "RPBE against HSE06": {"on_each_member's_sign": {"agree": 2, "disagree": 0}, "on_each_pair's_order": {"agree": 0, "disagree": 0, "too_close_to_tell": 1}, "mean_difference": -0.19, "mean_absolute_difference_as_percent_of_the_mean_size": 10.7, "mean_absolute_difference_in_changes_between_members_as_percent_of_their_mean_size": null}}}, {"quantity": "the reaction energy, in eV", "methods_and_checks": [{"for": ["50%: a vacancy of O, with Si₀.₅Ge₀.₅"], "about": "Plane-wave PAW DFT, with waves that fade out about a cutoff of 510 eV and end at 561, the one k-point (¼, ¼, ¼) and 0.01 eV of Gaussian smearing. A learned potential proposed each route, and r²SCAN and HSE06 each relaxed its ends and its elastic band, unless a member's note says otherwise. The other hybrids are single points on HSE06's path, and the other functionals on r²SCAN's. Each member has its own lowest route, so the partner atoms can differ, as well as what the series changes. A route has a start and an end. Each is this route's own local minimum, with the reactants or the products side by side, and their lowest form can lie well under it. A site alone was relaxed once from the clean stack's structure, with no search for lower forms. Against 10 measured activation energies of H₂'s reaction with dangling bonds and of the H's loss, with zero-point terms, HSE06 was 0.35 eV off on average (16% of their size). That missed our marks, but beat predicting no change between like cases. The others' mean misses were: HISS 0.36 eV (17%), r²SCAN 0.39 eV (18%). At the Si and Ge of a channel, its barriers counted from H₂ in the gas were on average 0.33 eV too low (21%), and its energies to free an H atom 0.48 eV too high (18%). Some of the measured barriers count from H₂ dissolved in the oxide, which could move that first error by 0.1 eV (6%) either way. Those are all in Si, SiGe, SiC or SiO₂, and no other material's, passivant's or step's energy was checked."}, {"for": ["75%: a vacancy of O, with Si₀.₂₅Ge₀.₇₅"], "about": "Plane-wave PAW DFT, with waves that fade out about a cutoff of 510 eV and end at 561, the one k-point (¼, ¼, ¼) and 0.01 eV of Gaussian smearing. A learned potential proposed each route, and r²SCAN and HSE06 each relaxed its ends and its elastic band, unless a member's note says otherwise. The other hybrids are single points on HSE06's path, and the other functionals on r²SCAN's. Each member has its own lowest route, so the partner atoms can differ, as well as what the series changes. A route has a start and an end. Each is this route's own local minimum, with the reactants or the products side by side, and their lowest form can lie well under it. A site alone was relaxed once from the clean stack's structure, with no search for lower forms. Against 10 measured activation energies of H₂'s reaction with dangling bonds and of the H's loss, with zero-point terms, HSE06 was 0.35 eV off on average (16% of their size). That missed our marks, but beat predicting no change between like cases. The others' mean misses were: HISS 0.36 eV (17%), r²SCAN 0.39 eV (18%). At the Si and Ge of a channel, its barriers counted from H₂ in the gas were on average 0.33 eV too low (21%), and its energies to free an H atom 0.48 eV too high (18%). Some of the measured barriers count from H₂ dissolved in the oxide, which could move that first error by 0.1 eV (6%) either way. Those are all in Si, SiGe, SiC or SiO₂, and no other material's, passivant's or step's energy was checked. On SiO₂ on relaxed Si₀.₂₅Ge₀.₇₅(001): The alloy's order has two planes of pure Ge and two of half Ge in turn, which a trend with depth will follow."}], "members": [{"member": "50%: a vacancy of O, with Si₀.₅Ge₀.₅", "note": "In r²SCAN another route's start, with the reactants placed otherwise, lies 0.61 eV under this one's, so the barrier from there is that much higher.", "HSE06": -0.24, "HISS": -0.35, "r²SCAN": -0.28, "r²SCAN+rVV10": -0.26, "RPBE": -0.15}, {"member": "75%: a vacancy of O, with Si₀.₂₅Ge₀.₇₅", "note": "In r²SCAN another route's start, with the reactants placed otherwise, lies 0.61 eV under this one's, so the barrier from there is that much higher.", "HSE06": -0.14, "HISS": -0.27, "r²SCAN": -0.18, "r²SCAN+rVV10": -0.16, "RPBE": -0.02}], "agreement": {"margin": 0.05, "all methods": {"on_each_member's_sign": {"agree": 1, "disagree": 0, "too_close_to_tell": 1}, "on_each_pair's_order": {"agree": 1, "disagree": 0}}, "HISS against HSE06": {"on_each_member's_sign": {"agree": 2, "disagree": 0}, "on_each_pair's_order": {"agree": 1, "disagree": 0}, "mean_difference": -0.12, "mean_absolute_difference_as_percent_of_the_mean_size": 63.2, "mean_absolute_difference_in_changes_between_members_as_percent_of_their_mean_size": 20.0}, "r²SCAN against HSE06": {"on_each_member's_sign": {"agree": 2, "disagree": 0}, "on_each_pair's_order": {"agree": 1, "disagree": 0}, "mean_difference": -0.04, "mean_absolute_difference_as_percent_of_the_mean_size": 21.1, "mean_absolute_difference_in_changes_between_members_as_percent_of_their_mean_size": 0.0}, "r²SCAN+rVV10 against HSE06": {"on_each_member's_sign": {"agree": 2, "disagree": 0}, "on_each_pair's_order": {"agree": 1, "disagree": 0}, "mean_difference": -0.02, "mean_absolute_difference_as_percent_of_the_mean_size": 10.5, "mean_absolute_difference_in_changes_between_members_as_percent_of_their_mean_size": 0.0}, "RPBE against HSE06": {"on_each_member's_sign": {"agree": 1, "disagree": 0, "too_close_to_tell": 1}, "on_each_pair's_order": {"agree": 1, "disagree": 0}, "mean_difference": 0.105, "mean_absolute_difference_as_percent_of_the_mean_size": 55.3, "mean_absolute_difference_in_changes_between_members_as_percent_of_their_mean_size": 30.0}}}, {"quantity": "the top's height over the separated reactants, with the site neutral, any molecule in the gas and any carrier at the band edge of the material that each member names, in eV", "methods_and_checks": [{"for": ["50%: a vacancy of O, with Si₀.₅Ge₀.₅"], "about": "Plane-wave PAW DFT, with waves that fade out about a cutoff of 510 eV and end at 561, the one k-point (¼, ¼, ¼) and 0.01 eV of Gaussian smearing. A learned potential proposed each route, and r²SCAN and HSE06 each relaxed its ends and its elastic band, unless a member's note says otherwise. The other hybrids are single points on HSE06's path, and the other functionals on r²SCAN's. Each member has its own lowest route, so the partner atoms can differ, as well as what the series changes. A route has a start and an end. Each is this route's own local minimum, with the reactants or the products side by side, and their lowest form can lie well under it. A site alone was relaxed once from the clean stack's structure, with no search for lower forms. Against 10 measured activation energies of H₂'s reaction with dangling bonds and of the H's loss, with zero-point terms, HSE06 was 0.35 eV off on average (16% of their size). That missed our marks, but beat predicting no change between like cases. The others' mean misses were: HISS 0.36 eV (17%), r²SCAN 0.39 eV (18%). At the Si and Ge of a channel, its barriers counted from H₂ in the gas were on average 0.33 eV too low (21%), and its energies to free an H atom 0.48 eV too high (18%). Some of the measured barriers count from H₂ dissolved in the oxide, which could move that first error by 0.1 eV (6%) either way. Those are all in Si, SiGe, SiC or SiO₂, and no other material's, passivant's or step's energy was checked."}, {"for": ["75%: a vacancy of O, with Si₀.₂₅Ge₀.₇₅"], "about": "Plane-wave PAW DFT, with waves that fade out about a cutoff of 510 eV and end at 561, the one k-point (¼, ¼, ¼) and 0.01 eV of Gaussian smearing. A learned potential proposed each route, and r²SCAN and HSE06 each relaxed its ends and its elastic band, unless a member's note says otherwise. The other hybrids are single points on HSE06's path, and the other functionals on r²SCAN's. Each member has its own lowest route, so the partner atoms can differ, as well as what the series changes. A route has a start and an end. Each is this route's own local minimum, with the reactants or the products side by side, and their lowest form can lie well under it. A site alone was relaxed once from the clean stack's structure, with no search for lower forms. Against 10 measured activation energies of H₂'s reaction with dangling bonds and of the H's loss, with zero-point terms, HSE06 was 0.35 eV off on average (16% of their size). That missed our marks, but beat predicting no change between like cases. The others' mean misses were: HISS 0.36 eV (17%), r²SCAN 0.39 eV (18%). At the Si and Ge of a channel, its barriers counted from H₂ in the gas were on average 0.33 eV too low (21%), and its energies to free an H atom 0.48 eV too high (18%). Some of the measured barriers count from H₂ dissolved in the oxide, which could move that first error by 0.1 eV (6%) either way. Those are all in Si, SiGe, SiC or SiO₂, and no other material's, passivant's or step's energy was checked. On SiO₂ on relaxed Si₀.₂₅Ge₀.₇₅(001): The alloy's order has two planes of pure Ge and two of half Ge in turn, which a trend with depth will follow."}], "members": [{"member": "50%: a vacancy of O, with Si₀.₅Ge₀.₅", "note": "In r²SCAN another route's start, with the reactants placed otherwise, lies 0.61 eV under this one's, so the barrier from there is that much higher.", "HSE06": 2.29, "HISS": 2.42, "r²SCAN": 2.2, "r²SCAN+rVV10": 2.11, "RPBE": 2.47}, {"member": "75%: a vacancy of O, with Si₀.₂₅Ge₀.₇₅", "note": "In r²SCAN another route's start, with the reactants placed otherwise, lies 0.61 eV under this one's, so the barrier from there is that much higher.", "HSE06": 2.31, "HISS": 2.42, "r²SCAN": 2.21, "r²SCAN+rVV10": 2.12, "RPBE": 2.49}], "agreement": {"margin": 0.05, "all methods": {"on_each_member's_sign": {"agree": 2, "disagree": 0}, "on_each_pair's_order": {"agree": 0, "disagree": 0, "too_close_to_tell": 1}}, "HISS against HSE06": {"on_each_member's_sign": {"agree": 2, "disagree": 0}, "on_each_pair's_order": {"agree": 0, "disagree": 0, "too_close_to_tell": 1}, "mean_difference": 0.12, "mean_absolute_difference_as_percent_of_the_mean_size": 5.2, "mean_absolute_difference_in_changes_between_members_as_percent_of_their_mean_size": null}, "r²SCAN against HSE06": {"on_each_member's_sign": {"agree": 2, "disagree": 0}, "on_each_pair's_order": {"agree": 0, "disagree": 0, "too_close_to_tell": 1}, "mean_difference": -0.095, "mean_absolute_difference_as_percent_of_the_mean_size": 4.1, "mean_absolute_difference_in_changes_between_members_as_percent_of_their_mean_size": null}, "r²SCAN+rVV10 against HSE06": {"on_each_member's_sign": {"agree": 2, "disagree": 0}, "on_each_pair's_order": {"agree": 0, "disagree": 0, "too_close_to_tell": 1}, "mean_difference": -0.185, "mean_absolute_difference_as_percent_of_the_mean_size": 8.0, "mean_absolute_difference_in_changes_between_members_as_percent_of_their_mean_size": null}, "RPBE against HSE06": {"on_each_member's_sign": {"agree": 2, "disagree": 0}, "on_each_pair's_order": {"agree": 0, "disagree": 0, "too_close_to_tell": 1}, "mean_difference": 0.18, "mean_absolute_difference_as_percent_of_the_mean_size": 7.8, "mean_absolute_difference_in_changes_between_members_as_percent_of_their_mean_size": null}}}]}